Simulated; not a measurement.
{"formula": "In2SnGeBr6", "space_group": "P4mm", "property": "Bader charges", "method": {"name": "r²SCAN+rVV10, with Bader's analysis of the density", "program": "our DFT code", "known_error": "In our tests on over 100 crystals, our DFT code's and VASP's mean charges of an element differed by 0.01 e in the median, and by about 0.3 e at most, in perchlorates, where our DFT code's match a calculation with all the electrons."}, "notes": ["Sites are numbered by element in the order of the structure's list, and are given only where an element's atoms differ by 0.05 e or more.", "A Bader charge is not an oxidation state: in a salt it's usually smaller, and in an alloy it also counts how the atoms share the space.", "Our own script averages the atoms' charges, and gives any maximum of the density on a bond between two like atoms of a non-metal or metalloid to those atoms.", "The values leave out spin–orbit coupling.", "The remaining notes are on the crystal's structure and ground state.", "With spin–orbit coupling a gap in r²SCAN+rVV10 is usually too narrow, so it needn't be nearer the real one than the gap without."], "caution": "The crystal's structure or ground state is in some doubt; see the notes after the results.", "values": {"mean_charges_e": {"In": 0.77, "Sn": 1.19, "Ge": 0.98, "Br": -0.62}, "charges_of_unlike_sites_e": {"Br1": -0.66, "Br2": -0.57, "Br3": -0.62}, "mean_basin_volumes_Å3": {"In": 39.3, "Sn": 21.7, "Ge": 17.4, "Br": 39.6}}, "structure": {"cell": {"a": 7.932, "c": 5.719}, "sites": [["In", "2c", 0.5, 0, 0], ["Sn", "1a", 0, 0, 0.3606], ["Ge", "1b", 0.5, 0.5, 0.3712], ["Br", "1a", 0, 0, 0.8481], ["Br", "1b", 0.5, 0.5, 0.8037], ["Br", "4d", 0.2563, 0.2563, 0.3129]], "relaxed_in": "r²SCAN+rVV10", "starting_structure": "a calculated one from the Alexandria database"}, "ground_state": {"method": "r²SCAN+rVV10", "program": "our DFT code", "energy_above_hull_meV_per_atom": 159, "magnetic_order": "none"}, "notes_on_the_results": {"notes": ["The remaining notes are on the crystal's structure and ground state.", "The crystal's strongest bonds, judged by their lengths, formed layers before its relaxation, and now form a three-dimensional network.", "At its size, the gap in r²SCAN+rVV10 is typically 20 to 40% too narrow, by our tests, and can be under half the real one."]}, "run_times": {"this_property": ["Our DFT code, r²SCAN+rVV10 single point with Bader charges (10 atoms, 175 k-points): 37 s on 4 vCPUs (Intel Xeon)."]}}